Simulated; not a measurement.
{"formula": "Mo3Cr3Ge2", "space_group": "Pmm2", "property": "magnetic ground state among collinear orders", "method": {"name": "r²SCAN", "program": "dft", "known_error": "On metals of V to Ni other than oxides and halides in our tests, it told rightly whether a magnet has a net moment or is an antiferromagnet in 82 of 96, made strong magnets' net moments 14% too large on average, and gave moments to 13 of 22 that have no magnetic order. Its competing phases and elements may have used any of our builds. Put on one zero, their energies agreed within 0.13 meV per atom in nine of ten, but about one magnetic run in fifty ended in another state."}, "notes": ["The moments are spins alone, and a site's is that within a sphere whose radius is about 0.4 of its atom's shortest bond.", "A label such as Mo1 counts that element's sites, in the structure's order.", "The polarisation is averaged over about 0.1 eV.", "Moments that are too large can reverse the polarisation's sign, as they do in iron.", "r²SCAN puts the magnetic metals Cr, Fe and Co too low in energy beside many of their compounds, so one that has been made can seem unstable, most of all where that element is among its competing phases.", "In our tests r²SCAN made most magnetic metals' net moments too large, a few by over half. A weak moment can be several times too large, and even a large one may not be real."], "caution": "Some of these results are doubtful; see the notes after them.", "structure": {"cell": {"a": 4.759, "b": 4.916, "c": 4.811}, "sites": [["Mo", "1a", 0, 0, 0], ["Mo", "2h", 0.5, 0.2514, 0.2447], ["Cr", "1a", 0, 0, 0.5056], ["Cr", "2f", 0.248, 0.5, 0.7485], ["Ge", "1b", 0, 0.5, 0.2526], ["Ge", "1c", 0.5, 0, 0.7388]], "relaxed_in": "r²SCAN", "starting_structure": "a calculated one from the Open Quantum Materials Database"}, "values": {"magnetic_order": "ferrimagnetic", "kind_of_order_is_decided_in_this_method": false, "net_moment_μB_per_formula_unit": 0.95, "magnetisation_T": 0.099, "site_moments_μB": {"Mo1": -0.3, "Mo2": -0.07, "Cr1": 1.65, "Cr2": [2.28, -2.4]}, "spin_polarisation_at_fermi_level_percent": 21, "list_of_orders": [{"order": "the ground state's order (spins opposed in all of the Cr2–Cr2 pairs at 2.33 Å, all at 2.40 Å, half of the Cr1–Cr2 pairs at 2.94 Å, none of the Cr2–Cr2 pairs at 4.75 Å and none of the Cr1–Cr1 pairs at 4.87 Å)", "energy_meV_per_magnetic_atom": -124}, {"order": "spins opposed in all of the Cr2–Cr2 pairs at 2.33 Å, all at 2.40 Å and none at 4.75 Å (2.2 μB on only 2/3 of the Cr)", "energy_meV_per_magnetic_atom": -124}, {"order": "spins opposed in all of the Cr2–Cr2 pairs at 2.33 Å, all at 2.40 Å and all at 4.75 Å (2.2 μB on only 2/3 of the Cr)", "energy_meV_per_magnetic_atom": -120}, {"order": "spins opposed in none of the Cr2–Cr2 pairs at 2.33 Å, none at 2.40 Å, all of the Cr1–Cr2 pairs at 2.94 Å, none of the Cr2–Cr2 pairs at 4.75 Å and none of the Cr1–Cr1 pairs at 4.87 Å (0.6 to 1.5 μB on Cr)", "energy_meV_per_magnetic_atom": 0}]}, "ground_state": {"method": "r²SCAN", "program": "dft", "energy_above_hull_meV_per_atom": 75}, "notes_on_the_results": {"notes": ["By their coarse meshes of k-points, the list's energies can be several meV off.", "The magnetic order is undecided, since most of the net moment is that of Cr spins, alone or in chains or layers, on which the other spins' couplings largely cancel, and no order was obtained that differs only in that these alternate. The values are for the one that ends lowest. Spins are opposed in all of the Cr2–Cr2 pairs at 2.36 Å and in all at 2.40 Å.", "This is the lowest state found from 23 collinear starts. The list's distances and energies, per Cr, are from rougher runs with fewer k-points, on the structure relaxed from parallel spins. With the two compared states relaxed and with the full k-points, this state lies 144 meV per Cr below the state that parallel spins led to. Some spins of a parallel start turned over by themselves, so there is no relaxed parallel state to compare with. The list leaves out further states, from −14.5 up.", "In its magnetic order, a distortion shifts atoms by up to 0.02 Å, which is averaged out in the structure that is given."]}}